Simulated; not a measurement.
{"formula": "WPt6Ag", "space_group": "P4/mmm", "property": "orbital make-up of the electronic states", "method": {"name": "r²SCAN, with Löwdin's projections of the states", "program": "our DFT code", "known_error": "In our tests on 61 crystals, our DFT code and VASP agreed within 0.05 eV on a centre and 1 point on a share nine times in ten, but another choice of orbitals often changes a share by 10 to 60% of itself, and typically moves a centre by 0.1 eV, or by 0.3 for an early metal's d and 0.7 for a metal's p."}, "notes": ["Our DFT code projects the states on free atoms' orbitals, made orthogonal by Löwdin's method, and our own script averages over energy, so counts and shares are approximate.", "A shell's centre is the mean energy of the middle 80% of its filled states, over all its element's atoms, and its marks are the means around their 10% and 90% points. Its count includes its share of the bonds, so a formally empty shell has one too.", "Energies are from the Fermi level, and states are counted down to −12 eV, or −17 for W 5d. A shell may have gaps between its marks, so its centre is a mean and needn't be a level. Weight in a distant band can pull a mark far out, and the centre too.", "Densities of states are of both spins, and are converged to about 5%, except beside narrow peaks and in dips. Those at the Fermi level are averaged over about 0.1 eV, so beside a steep edge they take in its tail.", "The rest of the states lies in shells that aren't named, such as most elements' outer s, or in no orbital, as between the atoms. Most metals' empty p shells aren't projected on, so their neighbours' counts and shares take in part of that weight.", "These states are calculated without spin–orbit coupling, which would split Pt 5d and W 5d."], "structure": {"cell": {"a": 3.98, "c": 7.797}, "sites": [["W", "1a", 0, 0, 0], ["Pt", "1c", 0.5, 0.5, 0], ["Pt", "1d", 0.5, 0.5, 0.5], ["Pt", "4i", 0, 0.5, 0.2388], ["Ag", "1b", 0, 0, 0.5]], "relaxed_in": "r²SCAN", "starting_structure": "a calculated one from the Alexandria database"}, "values": {"filled_shells": {"W 5d": {"electrons_per_atom": 4.7, "centre_eV": -4.1, "lower_mark_eV": -6.9, "upper_mark_eV": -0.9}, "Pt 5d": {"electrons_per_atom": 8.9, "centre_eV": -3.61, "lower_mark_eV": -6.3, "upper_mark_eV": -1.0}, "Ag 4d": {"electrons_per_atom": 9.8, "centre_eV": -4.31, "lower_mark_eV": -6.0, "upper_mark_eV": -2.0}}, "states_at_the_fermi_level_per_eV_per_atom": 0.62, "mean_states_per_eV_per_atom_in_ranges_from_the_fermi_level": {"−1.5 to 0 eV": 0.91, "−0.3 to 0 eV": 0.86, "0 to 0.3 eV": 0.44, "0 to 1.5 eV": 0.69}, "shares_at_the_fermi_level_percent": {"Pt 5d": 74, "W 5d": 13, "Ag 4d": 3, "the rest": 10}, "states_at_the_fermi_level_per_eV_per_atom_of_its_element": {"W 5d": 0.66, "Pt 5d": 0.61, "Ag 4d": 0.15}}, "ground_state": {"method": "r²SCAN", "program": "our DFT code", "energy_above_hull_meV_per_atom": 13, "magnetic_order": "none"}, "notes_on_the_results": {"notes": ["Within 1.5 eV of the Fermi level the density of states, per eV and atom and averaged over about 0.1 eV, is highest (1.19) at the lower end of that range. Within 1.5 eV of the Fermi level it is lowest (0.40) at +0.20 eV."]}, "run_times": {"this_property": ["Our DFT code, r²SCAN single point with density of states (8 atoms, 405 k-points, 2,601-point k-mesh for the density of states): 15 s on 16 vCPUs (AMD EPYC)."]}}